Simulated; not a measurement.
{"formula": "CsCeVS4", "space_group": "P2_1/m", "property": "effective masses", "method": {"name": "r²SCAN+rVV10 without spin–orbit coupling or phonons, as the bare bands' conductivity masses, averaged over each edge's carriers at 300 K", "program": "The DFT code and BoltzTraP2 26.3.1"}, "notes": ["A carrier's mass is the harmonic mean over directions.", "The distance to the next band is the least at one k-point, among the states within 0.1 eV of the edge.", "A density-of-states mass is that of one band with both spins which would hold as many carriers.", "The moments are held in their order, which a real crystal may have lost at 300 K. Another order, even of nearly the same energy, can halve or double a heavy mass.", "Values are capped at 50 mₑ. A heavier mass is only rough, and the interpolation's noise can make it far too light.", "Coordinates of k are in the reciprocal axes of the conventional cell.", "The remaining notes are on the crystal's structure and ground state.", "r²SCAN leaves the 4f electron of trivalent Ce at the Fermi level, which can make an insulator a metal. A partly filled 4f shell has several states in r²SCAN, and a calculation can end in one that is up to 0.1 eV per atom above the lowest.", "Beside the open 4f shell of trivalent Ce, Eu or Yb, the gap in r²SCAN+rVV10 usually opens at the 4f levels, and was 4 to 8 times too narrow in our tests on five oxides.", "r²SCAN+rVV10 can choose the wrong magnetic order, or give one to a crystal that really has none."], "caution": "Some of these results are doubtful; see the notes after them.", "structure": {"cell": {"a": 6.664, "b": 6.672, "c": 9.361, "beta": 108.46}, "sites": [["Cs", "2e", 0.2399, 0.25, 0.442], ["Ce", "2e", 0.2732, 0.25, 0.9547], ["V", "2e", 0.7241, 0.25, 0.8348], ["S", "2e", 0.9095, 0.25, 0.681], ["S", "2e", 0.9152, 0.25, 0.0709], ["S", "4f", 0.4937, 0.5004, 0.7987]], "relaxed_in": "r²SCAN+rVV10", "starting_structure": "a calculated one from the Alexandria database"}, "values": {"electron_mass_mₑ": 9.5, "electron_masses_by_direction_mₑ": {"along a": 6.6, "along b": 6.7, "normal to the ab plane": "over 50"}, "electron_density_of_states_mass_mₑ": 12, "effective_density_of_conduction_states_at_300_K_per_cm3": 1e+21, "conduction_bottom_at": "near k = (0.13, 0.21, 0.15)", "distance_to_the_next_conduction_band_of_its_spin_eV": 0.0, "distance_to_the_conduction_bottom_of_the_other_spin_eV": 0.64, "hole_mass_mₑ": 1.9, "hole_masses_by_direction_mₑ": {"along a": 0.67, "along b": 17, "normal to the ab plane": "over 50"}, "hole_density_of_states_mass_mₑ": 5.5, "effective_density_of_valence_states_at_300_K_per_cm3": 3.2e+20, "valence_top_at": "zone-boundary point k = (0.5, 0, −0.5)", "distance_to_the_next_valence_band_of_its_spin_eV": 0.0, "distance_to_the_valence_top_of_the_other_spin_eV": 1.73}, "ground_state": {"method": "r²SCAN+rVV10", "program": "dft", "energy_above_hull_meV_per_atom": 69, "magnetic_order": "ferromagnetic", "kind_of_order_is_decided_in_this_method": false}, "notes_on_the_results": {"notes": ["The conduction band comes within 0.02 eV of its bottom at the zone-boundary point k = (0.5, 0, −0.5) too.", "Electrons, whose edge lies at a point near k = (0.13, 0.21, 0.15): 6.56 mₑ along a, 6.69 along b and 80 normal to the ab plane, with a harmonic mean of 9.54. Their band comes within 0.02 eV of that edge at the zone-boundary point k = (0.5, 0, −0.5), where the gap counts as direct. Their density-of-states mass, that of one band with both spins which would hold as many carriers as all their valleys do, is 11.8 mₑ. At the edge's own wavevector, the next band of its spin lies 0.20 eV higher. Among the states within 0.1 eV of the edge, that vertical distance falls to zero. The other spin's edge lies about 0.64 eV higher.", "Holes, whose edge lies at the zone-boundary point k = (0.5, 0, −0.5): 0.67 mₑ along a, 17.4 along b and 78 normal to the ab plane, with a harmonic mean of 1.91. Their density-of-states mass, that of one band with both spins which would hold as many carriers as all their valleys do, is 5.46 mₑ. At the edge's own wavevector, the next band of its spin lies 0.16 eV lower. Among the states within 0.1 eV of the edge, that vertical distance falls to zero. The other spin's edge lies about 1.73 eV lower.", "HSE06 puts the conduction bottom at zone-boundary point k = (0.5, 0, 0), so the electrons' masses may differ from these.", "HSE06 puts the valence top near k = (0.5, 0.39, −0.31), so the holes' masses may differ from these.", "The gap of these bands, 0.14 eV, is well under HSE06's, 1.62, but HSE06 can overstate the gaps of such compounds, so either may be the nearer.", "The real crystal may be a metal, without these band edges.", "The conduction band may be cerium's 4f, which r²SCAN misplaces.", "The remaining notes are on the crystal's structure and ground state.", "The magnetic order is undecided, since the lowest states are too close to rank with confidence."], "on_the_method": {"known_error": "We have no test on magnets or on bands as narrow as its electrons', whose masses depend strongly on the functional, and whose real carriers often hop as small polarons."}}, "run_times": {"this_property": ["r²SCAN+rVV10 single point with band energies, 7 runs (14 atoms, 120 k-points, spin-polarised): from 83 s (bands at 2 k-points) to 5.0 min (bands at 320 k-points) on 16 vCPUs (Intel Xeon), summing to 24 min.", "BoltzTraP2, band interpolation and Boltzmann transport (14 atoms, 9 bands, 568 irreducible k-points): 28 s on 4 vCPUs (AMD EPYC).", "Together these used 6.4 vCPU-hours."]}}